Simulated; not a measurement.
{"formula": "KNiPuS3", "space_group": "Cmcm", "property": "orbital make-up of the electronic states", "method": {"name": "r²SCAN, with Löwdin's projections of the states", "program": "our DFT code", "known_error": "In our tests on 61 crystals, our DFT code and VASP agreed within 0.05 eV on a centre and 1 point on a share nine times in ten, but another choice of orbitals often changes a share by 10 to 60% of itself, and typically moves a centre by 0.1 eV, or by 0.3 for an early metal's d and 0.7 for a metal's p."}, "notes": ["Our DFT code projects the states on free atoms' orbitals, made orthogonal by Löwdin's method, and our own script averages over energy, so counts and shares are approximate.", "A shell's centre is the mean energy of the middle 80% of its filled states, over all its element's atoms, and its marks are the means around their 10% and 90% points. Its count includes its share of the bonds, so a formally empty shell has one too.", "Energies are from the valence-band top, and states are counted down to −12 eV, or −17 for K 3p, Pu 6d and S 3p. A shell may have gaps between its marks, so its centre is a mean and needn't be a level. Weight in a distant band can pull a mark far out, and the centre too.", "In reality the 5f states of Pu are much changed by spin–orbit coupling and by correlation, which are left out, so their figures are only a rough guide.", "The shares of the highest filled and the lowest empty state are means over any states that are degenerate with them. Those within 0.3 eV can differ, since a flatter band nearby can outweigh that state.", "The rest of the states lies in shells that aren't named, such as most elements' outer s, or in no orbital, as between the atoms. Most metals' empty p shells aren't projected on, so their neighbours' counts and shares take in part of that weight.", "The d shell of Pu is wide enough to take in part of the neighbours' states, so its weight in the filled states can be too high.", "The remaining notes are on the crystal's structure and ground state.", "A partly filled 5f shell has several states in r²SCAN, and a calculation can end in one that is up to 0.1 eV per atom above the lowest, with another gap and another ranking of the magnetic orders.", "r²SCAN puts the filled 5f levels of plutonium too high and the empty ones too low, so the real gap may be much wider than r²SCAN's.", "r²SCAN can choose the wrong magnetic order, or give one to a crystal that really has none."], "caution": "The crystal's structure or ground state is in some doubt; see the notes after the results.", "values": {"filled_shells": {"K 3p": {"electrons_per_atom": 6.0, "centre_eV": -14.1, "lower_mark_eV": -14.2, "upper_mark_eV": -13.8}, "Ni 3d": {"electrons_per_atom": 8.6, "centre_eV": -2.09, "lower_mark_eV": -4.2, "upper_mark_eV": -0.6}, "Pu 6d": {"electrons_per_atom": 2.5, "centre_eV": null, "lower_mark_eV": null, "upper_mark_eV": -1.3}, "Pu 5f": {"electrons_per_atom": 5.2, "centre_eV": -1.36, "lower_mark_eV": -2.9, "upper_mark_eV": -0.5}, "S 3p": {"electrons_per_atom": 4.6, "centre_eV": -3.23, "lower_mark_eV": -4.8, "upper_mark_eV": -1.2}}, "shares_within_0.3_eV_of_the_valence_band_top_percent": {"Ni 3d": 47, "Pu 5f": 31, "S 3p": 14, "Pu 6d": 6, "the rest": 3}, "shares_within_0.3_eV_of_the_conduction_band_bottom_percent": {"Pu 5f": 70, "Ni 3d": 17, "S 3p": 9, "Pu 6d": 2, "the rest": 3}, "shares_of_the_highest_filled_state_percent": {"Ni 3d": 67, "S 3p": 20, "Pu 6d": 12, "the rest": 2}, "shares_of_the_lowest_empty_state_percent": {"Pu 5f": 68, "Ni 3d": 17, "S 3p": 11, "the rest": 4}}, "structure": {"cell": {"a": 3.969, "b": 13.761, "c": 10.358}, "sites": [["K", "4c", 0, 0.2591, 0.25], ["Ni", "4c", 0, 0.5339, 0.25], ["Pu", "4a", 0, 0, 0], ["S", "4c", 0, 0.9459, 0.25], ["S", "8f", 0, 0.376, 0.568]], "relaxed_in": "r²SCAN", "starting_structure": "a calculated one from the Open Quantum Materials Database"}, "ground_state": {"method": "r²SCAN", "program": "our DFT code", "energy_above_hull_meV_per_atom": 4, "magnetic_order": "antiferromagnetic", "kind_of_order_is_decided_in_this_method": false}, "notes_on_the_results": {"notes": ["Part of Pu 6d lies far down, among the s bands, which pull its lower mark down to −13.0 eV, and can pull its centre too, which comes out at −5.25 eV, so neither is given as a value.", "The highest energy at which K 3p holds most of the states is −13.98 eV, with no empty range between that and the next filled states.", "The remaining notes are on the crystal's structure and ground state.", "The ground state's moments on plutonium are the spins alone, without the orbital moments that spin–orbit coupling brings. The real moments on plutonium, and their order, may be quite different, or they may vanish.", "The magnetic order is undecided, since the lowest states are too close to rank with confidence."]}, "run_times": {"this_property": ["Our DFT code, r²SCAN single point with density of states (24 atoms, 108 k-points, 336-point k-mesh for the density of states, spin-polarised): 4.5 min on 16 vCPUs (Intel Xeon)."]}}